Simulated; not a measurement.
{"formula": "La2YMg", "space_group": "P4mm", "property": "plasma frequency and Fermi velocity", "method": {"name": "r²SCAN", "program": "The DFT code and BoltzTraP2 26.3.1", "known_error": "In our tests on 28 metals, its plasma frequencies missed the measured ones by 13% in the median and were mostly too high, most of all in the magnets Fe and FeSn, at 1.7 and 2.6 times the measured."}, "notes": ["BoltzTraP2 interpolated the bands from 507 irreducible k-points. The sums over the Fermi surface are at 300 K, without spin–orbit coupling. The plasma frequency is Drude's, unscreened. All electrons are taken to have one mean free path λ, which isn't calculated. Correlations that make electrons heavier are left out.", "These are the figures of the magnetic order that is given, and can change much with that order.", "The remaining notes are on the crystal's structure and ground state.", "r²SCAN can give a metal moments that are too large, or that the real one lacks, and can choose the wrong order."], "values": {"plasma_frequency_eV": 2.81, "rms_fermi_velocity_1e5_m_per_s": 3.44, "resistivity_times_mean_free_path_1e-16_ohm_m2": 23.0, "lowest_plasma_frequency_eV": 1.47, "highest_plasma_frequency_eV": 3.29, "resistivity_times_mean_free_path_along_best_axis_1e-16_ohm_m2": 17.3, "resistivity_times_mean_free_path_along_worst_axis_1e-16_ohm_m2": 68.8}, "structure": {"cell": {"a": 3.812, "c": 9.227}, "sites": [["La", "1a", 0, 0, 0], ["La", "1b", 0.5, 0.5, 0.2812], ["Y", "1a", 0, 0, 0.5522], ["Mg", "1b", 0.5, 0.5, 0.7609]], "relaxed_in": "r²SCAN", "starting_structure": "a calculated one from the Alexandria database"}, "ground_state": {"method": "r²SCAN", "program": "dft", "energy_above_hull_meV_per_atom": 16, "magnetic_order": "antiferromagnetic"}, "notes_on_the_results": {"notes": ["The plasma frequency is 3.29 eV in the ab plane and 1.47 along c, with a root mean square of 2.81. On their own k-mesh, these sums have 0.86 states per eV and atom at the Fermi level.", "The resistivity times λ is 17.3 × 10⁻¹⁶ Ω m² in the ab plane and 68.8 along c, with a harmonic mean of 23.0."]}, "run_times": {"this_property": ["r²SCAN single point with band energies, 7 runs (8 atoms, 784 k-points, spin-polarised): from 39 s (bands at 44 k-points) to 94 s (bands at 507 k-points) on 16 vCPUs, summing to 8.8 min.", "BoltzTraP2, band interpolation and Boltzmann transport, 4 runs (8 atoms, 14 bands): from 4 s (44 irreducible k-points) to 6 s (507 irreducible k-points) on 4 vCPUs (Intel Xeon), summing to 20 s.", "Together these used 2.4 vCPU-hours."]}}